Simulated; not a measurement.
{"film": "amorphous InGaZnO₄ (cooled at 270 K/ps)", "defect": "one H in an oxygen vacancy", "series": "Single H atoms in oxygen vacancies in amorphous InGaZnO₄ (cooled at 270 K/ps), from site to site", "method": "Plane-wave PAW DFT in our DFT code, at the one k-point (¼, ¼, ¼) and at the film's own fixed lattice. r²SCAN found the structures, with the middle of a smooth cutoff at 330 eV in the searches and then at 540 eV. HSE06, DD-PBE0 and HISS are single points at those structures, at 510 eV. DD-PBE0 has 1/ε∞ = 0.279 of exact exchange, by the film's calculated ε∞, and HISS is a double range-separated hybrid. An even number of electrons was relaxed without spin, and then tested for a lower magnetic state in r²SCAN, but in the hybrids only at saddles with a narrow gap. \"HSE06, relaxed\" is no single point, but has each structure converged again in HSE06. At each charge DFT relaxed starting structures about the site, and for a full shell that stayed there a learned potential proposed more. The lowest form at the site was taken, which needn't be the lowest in the cell. Where hops were searched, it then settled, step by step, into any lower minimum that it reaches with its electrons kept, either over less than 0.2 eV or, if that minimum is no hop away, by a way no higher than its lowest hop. Values are for the settled form unless they say otherwise. Only forms with the H on metal were searched, and a hydroxyl beside trapped electrons may lie lower. Further electrons count as the defect's if a metal within 4.2 Å of the H has a good share of them, so their trap may be a new bond beside it. Some starts at −1 moved metals or an O by 1 to 3 Å to make room for one, and how fast such a form arises is unknown. The learned potential followed up only the first round of those starts, and only where that gave a new or lower form. A formation energy has the Fermi level at the conduction edge, counts O from ½O₂ and H from ½H₂ at rest, and has Kumagai and Oba's correction for a charge's images. A level (q/q′) is the Fermi level at which those charges tie. Levels are counted from the same method's conduction edge in the perfect cell, with its atoms at rest, so a negative one is in the gap and a positive one in the band. That edge is at Γ, from a 2×2×2 mesh. Electrons that spread over more than a quarter of the atoms are the band's, and give no value. Atoms' shares and charges, lengths and harmonic wavenumbers are r²SCAN's. A free energy adds the ideal gas and three modes for each atom that comes or goes, and no other change in the film's vibrations or edges. To see whether the glass itself had relaxed, each full shell's form was undone, with any missing O put back in the best of up to 25 holes. A form one hop away wasn't, and may include such a gain. It's the end of one of the lowest few hops, and others may end lower. In, Ga and Zn count as bonded to O within 2.65, 2.35 and 2.5 Å, and to H within 2.45, 2.2 and 2.25. A bond to O is broken or made if it passes that by 0.15 Å on both sides. Coordinates are in Å from the O, the vacant site, the H or the middle of two H.", "film's_making": "The film is modelled by 8 cubic, periodic and stoichiometric cells of 168 atoms, with no surface and no hydrogen of their own. A learned potential cooled each from a melt, at 270 K/ps from 1,900 to 700 K, at no pressure. r²SCAN relaxed the cells to zero pressure, though a cube keeps a shear stress of about 1 GPa, and aged them: it put a vacancy (neutral, and +2) or a proton at each O, or a hydride beside each metal atom, relaxed, undid that and relaxed again, and kept any form that was over 0.04 eV lower with no O–O or metal–metal bond. A wider search can still find lower ones. A sputtered or ALD film isn't made so, and its structure may differ.", "known_errors": "At 34 sites r²SCAN's search was repeated with twice the effort and another seed. Of their 60 forms, 49 kept their energy within 0.05 eV. Seven came out lower, by up to 0.4 eV (about 30% of r²SCAN's gap), and four higher, by up to 0.75. Forms in five compositions were relaxed again in cells eight times as large, in r²SCAN at the lower cutoff and with no new search. Some bare vacancies then gave their electrons to the band, and fell by 0.4 to 1.5 eV (30% of r²SCAN's gap or more), so the small cell can hold forms that a film wouldn't. They were all three neutral ones whose filled level lay within 0.3 eV of the conduction edge, three of 13 from there to 0.7, and seven of nine at +1 within 0.6, but none of 13 deeper forms. With electrons kept at the defect, 39 levels moved by 0.05 eV (root mean square; 4% of that gap), and 81 formation energies by 0.06, but 20 others, in which more than five atoms move over 0.5 Å, by 0.18 (15%). At the same structures, 16 r²SCAN levels differed in VASP by 0.04 eV, and 40 formation energies by 0.07 (root mean squares; 3 and 5% of the gap). From each method's conduction edge, 29 levels lay on average 0.57 eV higher in r²SCAN than in the RPA with G₀W₀'s edge, and 0.40 higher in HSE06 (19 and 14% of G₀W₀'s gap). DD-PBE0's and HISS's differed from the RPA's by 2 and 5% of it (root mean squares), though their gaps are 17% wider. Those tests were made before starts that rearrange the film were added at −1. With about twice the starts, that form's energy then stayed within 0.05 eV at 11 of 16 sites, fell at two, by up to 0.7 eV (about half of r²SCAN's gap), and rose at three, by up to 0.5. In cells eight times as large, 20 forms with two electrons trapped beside one H were relaxed again too. Five of the nine whose filled level lay over r²SCAN's conduction edge or within 0.3 eV of it gave them to the band, but none of 11 deeper ones. With their electrons kept, their levels moved by 0.05 eV (root mean square; 3% of r²SCAN's gap). ", "lab_check": "We found no measured thermodynamic level or formation energy of this defect in an amorphous film, so those and their trends with composition are unchecked. In crystalline ZnO, r²SCAN makes H on an O site a shallow donor, as is observed. Five of hydrogen's harmonic wavenumbers in crystalline ZnO and In₂O₃ were 5.3% from measured ones in r²SCAN (root mean square, with the stretches' anharmonicity taken out), which just misses our bar of 5%. This defect's two were 8% low and 5% high. HSE06's gap of amorphous InGaZnO₄ is 21% under measured ones, and DD-PBE0's and HISS's are 8 to 9% over.", "cell": {"atoms": "In24 Ga24 Zn24 O96", "side_Å": 13.01, "film's_density_g/cm³": 5.75}, "site": "cell 3, site 101 (In2Ga), an O that was chosen at random, apart from its cell's others", "that_O_in_the_perfect_film": {"its_metals_(and_how_many_O_each_has)": "Ga at 1.82 Å (4 O), In at 2.13 Å (5 O), In at 2.18 Å (5 O)", "Bader_charge_e": -1.31, "electron's_potential_energy_over_the_mean_at_O_eV": 0.07, "atoms_within_3.5_Å_xyz": "O 0.00 0.00 0.00; Ga -1.48 -0.40 0.99; In 0.99 1.74 -0.73; In 0.97 -1.86 0.59; O -1.11 -2.30 1.11; O 0.50 2.75 1.08; O 1.47 -1.02 2.42; O -1.59 0.67 2.49; O -3.03 -0.74 0.13; O 2.68 0.82 -1.40; O 1.99 -2.17 -1.15; Ga -0.62 2.32 2.48"}, "cell's_gap_eV": {"r²SCAN": 1.24, "HSE06": 2.32, "DD-PBE0": 3.29, "HISS": 3.19, "HSE06, relaxed": 2.4}, "calculated_static_permittivity_in_the_correction": 12.3, "charges": [{"charge": "+1", "starting_structures": "28", "hydrogen_is": "H on metal", "hydrogen": [{"nearest_O_Å": 2.533, "its_metals": "Ga at 1.79 Å (4 O), In at 1.94 Å (4 O)", "Bader_charge_e": -0.46}], "from_the_chosen_site_Å": 0.77, "film's_change": {"furthest_move": "O by 1.23 Å", "move_over_0.5_Å": "3 O, 2 Zn and 1 In", "bonds_broken": "1 In–O, 1 Ga–O and 2 Zn–O", "bonds_made": "1 In–O, 1 Ga–O and 2 Zn–O"}, "atoms_within_3.5_Å_xyz": "H 0.00 0.00 0.00; Ga -0.67 -0.90 1.40; In 1.42 1.28 -0.31; O 1.23 -0.79 2.06; O -2.27 -1.26 0.48; O 0.95 2.24 1.52; O -1.22 0.23 2.80; O 0.57 2.39 -1.85; O -0.46 -2.85 1.44; O 3.23 0.33 -0.69; Ga -0.28 1.87 2.85; In 1.70 -2.69 1.28", "H's_wavenumbers_cm⁻¹": [1319, 941, 590], "formation_energy_eV": {"r²SCAN": 2.91, "HSE06": 2.96, "DD-PBE0": 3.4, "HISS": 3.59, "HSE06, relaxed": 3.0}, "of_which_the_images'_correction_in_r²SCAN_eV": 0.07, "to_add_for_a_free_energy_eV": {"note": "Those two gases can't be in equilibrium together. In H₂, water sets a far lower potential for O, which wasn't calculated."}}, {"charge": "0", "starting_structures": "12, of which 8 gave electrons to the conduction band", "hydrogen_is": "H on metal", "hydrogen": [{"nearest_O_Å": 2.781, "its_metals": "Ga at 1.62 Å (3 O), In at 2.14 Å (4 O)", "Bader_charge_e": -0.45}], "trapped_electrons": {"of_the_highest_filled_level": "In with 4 O has 40% (and gains 0.57 e)"}, "from_the_chosen_site_Å": 0.5, "film's_change": {"furthest_move": "In by 4.07 Å", "move_over_0.5_Å": "1 In, 2 O and 1 Zn", "bonds_broken": "4 In–O and 1 Zn–O", "bonds_made": "3 In–O"}, "trapped_electrons'_Kohn–Sham_level_eV": {"r²SCAN": -0.52, "HSE06": -1.1, "DD-PBE0": -1.99, "HISS": -1.66, "HSE06, relaxed": -1.12}}, {"charge": "−1", "starting_structures": "66, of which 19 gave electrons to the conduction band, 4 trapped their charge elsewhere in the film and 2 went to another place or bonding", "hydrogen_is": "H on metal", "hydrogen": [{"nearest_O_Å": 2.526, "its_metals": "In at 1.85 Å (4 O), Ga at 1.93 Å (4 O)", "Bader_charge_e": -0.45}], "trapped_electrons": {"of_the_highest_filled_level": "In with 4 O has 24% (and gains 0.71 e), In with 5 O has 12% (and gains 0.33 e)", "closest_of_those_metals": "In–In at 2.95 Å, against 3.90 in the perfect film"}, "from_the_chosen_site_Å": 0.87, "film's_change": {"furthest_move": "O by 1.42 Å", "move_over_0.5_Å": "1 O, 1 Zn and 1 In", "bonds_broken": "1 Ga–O and 1 Zn–O", "bonds_made": "1 Ga–O and 1 Zn–O"}, "atoms_within_3.5_Å_xyz": "H 0.00 0.00 0.00; In 1.42 1.18 -0.18; Ga -0.60 -0.96 1.56; O 1.20 -0.65 2.13; O -2.15 -1.31 0.58; O 0.96 2.27 1.59; O 0.64 2.39 -1.72; O -1.24 0.21 2.91; O -0.34 -2.88 1.56; O 3.28 0.33 -0.58; O 2.23 -2.54 -0.69; Ga -0.22 1.81 2.94", "H's_wavenumbers_cm⁻¹": [1387, 872, 545], "trapped_electrons'_Kohn–Sham_level_eV": {"r²SCAN": -0.1, "HSE06": -0.63, "DD-PBE0": -1.47, "HISS": -1.06, "HSE06, relaxed": -0.9}, "formation_energy_eV": {"r²SCAN": 4.4, "HSE06": 4.03, "DD-PBE0": 3.66, "HISS": 4.08, "HSE06, relaxed": 3.96}, "of_which_the_images'_correction_in_r²SCAN_eV": 0.1, "to_add_for_a_free_energy_eV": {"note": "Those two gases can't be in equilibrium together. In H₂, water sets a far lower potential for O, which wasn't calculated."}}], "level_(+1/−1)_from_the_conduction_edge_eV": {"r²SCAN": 0.75, "HSE06": 0.53, "DD-PBE0": 0.13, "HISS": 0.24, "HSE06, relaxed": 0.48}, "stable_charge_at_the_conduction_edge,_before_any_hop": {"r²SCAN": "+1", "HSE06": "+1", "DD-PBE0": "+1", "HISS": "+1", "HSE06, relaxed": "+1"}, "those_methods_agree_on_it": true, "formation_energy_of_this_site's_vacancy_with_no_H,_before_any_settling_elsewhere,_by_charge_eV": {"+2": {"r²SCAN": 3.25, "HSE06": 3.46, "DD-PBE0": 4.33, "HISS": 4.49, "HSE06, relaxed": 3.53}, "0": {"r²SCAN": 3.43, "HSE06": 3.15, "DD-PBE0": 3.21, "HISS": 3.56}}, "energy_of_filling_it_from_H₂,_for_each_H,_with_electrons_at_the_conduction_edge_eV": {"from charge 0 to +1": {"r²SCAN": -0.52, "HSE06": -0.2, "DD-PBE0": 0.19, "HISS": 0.04}, "from charge +2 to +1": {"r²SCAN": -0.34, "HSE06": -0.51, "DD-PBE0": -0.93, "HISS": -0.9, "HSE06, relaxed": -0.53}}, "notes": ["At charge 0, in r²SCAN, the highest filled level lies over the conduction edge or within 0.6 eV of it, so in a larger cell the band may take its electrons.", "At charge −1, in r²SCAN, the highest filled level lies over the conduction edge or within 0.3 eV of it, so in a larger cell the band may take its electrons."], "note_on_the_runs": "A run of rough relaxations has up to four, with the time of all and the steps of the longest.", "run_times": ["rough r²SCAN relaxations of a search, in our DFT code, 26 runs (168 atoms): 48 to 629 s each on 8 vCPUs (AMD EPYC).", "relaxations with a learned potential, and not DFT, 2 runs (168 atoms): 5 to 8 s each on one shared H100.", "rough r²SCAN relaxations of a search, in our DFT code, 28 runs (168 atoms): 159 to 1,656 s each on 4 vCPUs (AMD EPYC, Intel Xeon).", "r²SCAN relaxation and single point, in our DFT code, 6 runs (168 atoms): 178 to 711 s each on 8 vCPUs (AMD EPYC, Intel Xeon).", "single points in HSE06, DD-PBE0, HISS, with the search for lower states, in our DFT code, 2 runs (168 atoms): 41 to 50 s each on one H200.", "HSE06 relaxation and single point, in our DFT code, 2 runs (168 atoms): 21 to 22 s each on one H200.", "r²SCAN force constants by finite differences, in our DFT code, 3 runs (168 atoms): 213 to 481 s each on 8 vCPUs (AMD EPYC, Intel Xeon).", "single points in HSE06, DD-PBE0, HISS, with the search for lower states, in our DFT code, 2 runs (168 atoms): 53 to 217 s each on one H100.", "HSE06 relaxation and single point, in our DFT code, 2 runs (168 atoms): 32 to 67 s each on one H100.", "the molecule O₂ in each method, in our DFT code (2 atoms): 69 s on one H200.", "the molecule H₂ in each method, in our DFT code (2 atoms): 52 s on one H200.", "single points in r²SCAN, HSE06, DD-PBE0, HISS, with the search for lower states, in our DFT code (168 atoms): 120 s on one H200.", "single points in HSE06, with the search for lower states, in our DFT code (168 atoms): 39 s on one H200."]}